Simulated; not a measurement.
{"formula": "Cs2I3O8(IO3)", "space_group": "P6_3", "property": "piezoelectric response", "method": {"name": "r²SCAN, from the Berry phases and stresses of strained cells, the Born charges and the vibrations at Γ, at 0 K", "program": "dft", "known_error": "In our tests of r²SCAN on three crystals like wurtzite, d₃₃ was 2 to 20% from the measured one, and a soft crystal's coefficients, or those whose electrons' and atoms' parts largely cancel, can be much further off."}, "notes": ["The values leave out spin–orbit coupling.", "The remaining notes are on the crystal's structure and ground state.", "The gap in r²SCAN is typically 20 to 30% too narrow, by our tests."], "values": {"largest_longitudinal_e_C_per_m2": null, "largest_longitudinal_d_pC_per_N": null, "largest_shear_d_pC_per_N": null, "size_of_hydrostatic_d_pC_per_N": null, "largest_longitudinal_g_mV_m_per_N": null, "largest_thickness_coupling_k2_percent": null, "largest_shear_thickness_coupling_k2_percent": null, "largest_clamped_film_e31f_C_per_m2": null, "largest_harvesting_figure_GPa": null, "e_C_per_m2": null, "d_pC_per_N": null}, "structure": {"cell": {"a": 7.311, "c": 13.874}, "sites": [["Cs", "2b", "1/3", "2/3", 0], ["Cs", "2b", "1/3", "2/3", 0.3722], ["I", "2a", 0, 0, 0.4262], ["I", "6c", 0.1407, 0.807, 0.6761], ["O", "2a", 0, 0, 0.1682], ["O", "2b", "1/3", "2/3", 0.6957], ["O", "6c", 0.0535, 0.6672, 0.1837], ["O", "6c", 0.0931, 0.8404, 0.8662], ["O", "6c", 0.1147, 0.7616, 0.5486]], "relaxed_in": "r²SCAN", "starting_structure": "a calculated one from the Materials Project"}, "ground_state": {"method": "r²SCAN", "program": "dft", "energy_above_hull_meV_per_atom": 0, "magnetic_order": "none"}, "notes_on_the_results": {"notes": ["No reliable coefficients were found. A vibration at Γ is imaginary, at 59i cm⁻¹, so in r²SCAN the crystal would distort, unless zero-point motion or heat holds it. The response to a strain is given only at a minimum. That vibration's kinetic energy is 82% I and 17% O."]}, "run_times": {"this_property": ["r²SCAN DFPT Γ-point phonons, permittivity and Born charges with their ground state (34 atoms, 32 k-points, further k-points of its own for the field's response): 6.0 min on 16 vCPUs (Intel Xeon)."]}}